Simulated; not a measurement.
{"formula": "CaNiRhSi2", "space_group": "I-4m2", "property": "electric field gradients and quadrupole couplings", "method": {"name": "r²SCAN", "program": "our DFT code", "known_error": "In our tests on 74 crystals, 83 quadrupole couplings of various elements lay typically 10% from the measured ones, and within 25% four times in five, though small ones can be far off."}, "notes": ["The gradients are for atoms at rest. Vzz is the tensor's principal value of largest size. A coupling is the size of eQVzz/h, for the isotope's tabulated quadrupole moment Q (Stone, IAEA, INDC(NDS)-0833, 2021).", "The gradient at Ni is less sure than the known error says. In our repeats of gradients over 0.3 × 10²¹ V/m² that passed our other checks, our DFT code's and VASP's sizes differed by over a quarter at 17 of 48 sites of Ni and 12 of 44 of Ir, against 4% of all others."], "caution": "Some of these results are doubtful; see the notes after them.", "structure": {"cell": {"a": 3.986, "c": 9.98}, "sites": [["Ca", "2a", 0, 0, 0], ["Ni", "2c", 0, 0.5, 0.25], ["Rh", "2d", 0, 0.5, 0.75], ["Si", "4e", 0, 0, 0.3744]], "relaxed_in": "r²SCAN", "starting_structure": "a calculated one, made by putting other elements into a structure from the Materials Project or the Crystallography Open Database and relaxing it with the learned potential PET-OMat"}, "values": {"sites": {"Ca": {"Vzz_1e21_V_per_m2": -0.93, "asymmetry": 0.0, "Vzz_axis": "along c", "isotope": "43Ca", "quadrupole_coupling_size_MHz": 0.917, "highest_NQR_line_MHz": 0.196}, "Ni": {"Vzz_1e21_V_per_m2": -1.04, "asymmetry": 0.0, "isotope": "61Ni", "quadrupole_coupling_size_MHz": 4.08, "highest_NQR_line_MHz": 2.04}, "Rh": {"Vzz_1e21_V_per_m2": -3.38, "asymmetry": 0.0}, "Si": {"Vzz_1e21_V_per_m2": -1.36, "asymmetry": 0.83}}}, "ground_state": {"method": "r²SCAN", "program": "our DFT code", "energy_above_hull_meV_per_atom": 34, "magnetic_order": "none"}, "notes_on_the_results": {"notes": ["At Ni, Rh and Si, a coarser mesh of k-points may change the gradient by up to a quarter, or by 0.04 × 10²¹ V/m² where it is small.", "Where the asymmetry is near 1, Vzz's sign and axis say little."]}, "run_times": {"this_property": ["Our DFT code, r²SCAN single point with electric field gradients, 2 runs (5 atoms): 23 s (2,304 k-points) and 47 s (5,400 k-points) on 4 vCPUs (AMD EPYC)."]}}